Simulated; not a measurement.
{"formula": "Na2TbAcSe4", "space_group": "P2/m", "property": "effective masses", "method": {"name": "r²SCAN+rVV10 without spin–orbit coupling or phonons, as the bare bands' conductivity masses, averaged over each edge's carriers at 300 K", "program": "Our DFT code and BoltzTraP2 26.3.1", "known_error": "We have no test with 4f electrons in the core, and in our tests against HSE06 with spin–orbit coupling, r²SCAN's mean masses were 8% off for the electrons of 12 semiconductors and 13% off for the holes of nine, which were mostly too light."}, "notes": ["A carrier's mass is the harmonic mean over directions.", "The distance to the next band is the least at one k-point, among the states within 0.1 eV of the edge.", "Spin–orbit coupling on its heavy atoms can change the masses markedly.", "Real 4f levels, which are left out, can lie within the gap, and then take the place of a band edge.", "Coordinates of k are in the reciprocal axes of the conventional cell.", "The remaining notes are on the crystal's structure and ground state.", "Tb is calculated as trivalent, with its 4f electrons held in the core, so their moment and levels are left out. Its PAW file is pslibrary's, regenerated with an added f projector that was set by agreement with VASP.", "The gap in r²SCAN+rVV10 is usually too narrow, but the 4f levels that are left out, above all Pr's and Tb's, can really lie inside a wide gap, and make the real one narrower still.", "With spin–orbit coupling a gap in r²SCAN+rVV10 is usually too narrow, so it needn't be nearer the real one than the gap without.", "The ground state's values with spin–orbit coupling are our DFT code's without it, plus the changes that VASP finds in r²SCAN, since our DFT code can't add it with our PAW files that hold 4f electrons in the core."], "caution": "The crystal's structure or ground state is in some doubt; see the notes after the results.", "structure": {"cell": {"a": 7.318, "b": 4.3, "c": 7.478, "beta": 109.85}, "sites": [["Na", "1a", 0, 0, 0], ["Na", "1f", 0, 0.5, 0.5], ["Tb", "1e", 0.5, 0.5, 0], ["Ac", "1g", 0.5, 0, 0.5], ["Se", "2m", 0.2636, 0, 0.77], ["Se", "2n", 0.2551, 0.5, 0.2334]], "relaxed_in": "r²SCAN+rVV10", "starting_structure": "a calculated one from the Alexandria database"}, "values": {"electron_mass_mₑ": 0.55, "electron_masses_by_direction_mₑ": {"at 6° from c": 0.43, "along b": 0.52, "at 6° from the normal to the bc plane": 0.8}, "electron_density_of_states_mass_mₑ": 0.66, "effective_density_of_conduction_states_at_300_K_per_cm3": 1.4e+19, "conduction_bottom_at": "zone-boundary point k = (0.5, 0.5, −0.5)", "distance_to_the_next_conduction_band_eV": 0.13, "hole_mass_mₑ": 1.3, "hole_masses_by_direction_mₑ": {"normal to the bc plane": 0.8, "along c": 1.9, "along b": 2.1}, "hole_density_of_states_mass_mₑ": 3.7, "effective_density_of_valence_states_at_300_K_per_cm3": 1.8e+20, "valence_top_at": "near k = (0, 0.12, 0)", "distance_to_the_next_valence_band_eV": 0.01}, "ground_state": {"method": "r²SCAN+rVV10", "program": "our DFT code", "energy_above_hull_meV_per_atom": 23, "magnetic_order_without_4f_moments": "none"}, "notes_on_the_results": {"notes": ["The remaining notes are on the crystal's structure and ground state.", "The ground state's band edges weren't searched for again with spin–orbit coupling, so its gap with that may be too wide."]}, "run_times": {"this_property": ["Our DFT code, r²SCAN+rVV10 single point with band energies, 2 runs (8 atoms, 48 k-points): 14 s (bands at 9 k-points) and 19 s (bands at 72 k-points) on 4 vCPUs (AMD EPYC).", "Our DFT code, r²SCAN+rVV10 single point with band energies, 4 runs (8 atoms, 48 k-points): from 12 s (bands at 279 k-points) to 20 s (bands at 320 k-points) on 16 vCPUs (AMD EPYC), summing to 58 s.", "BoltzTraP2, band interpolation and Boltzmann transport (8 atoms, 6 bands, 592 irreducible k-points): 29 s on 4 vCPUs (AMD EPYC).", "Together these used 20 vCPU-minutes."]}}